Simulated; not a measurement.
{"material": "amorphous Ta₀.₉Al₀.₁O₂.₀₆N₀.₂₃ on 4H-SiC", "family": "amorphous insulators on GaN and silicon carbide", "design": {"channel": "4H-SiC", "host": "Ta", "guest": "Al", "share": 0.1, "nitrogen": 0.1}, "what": "one periodic stack of amorphous Ta₀.₉Al₀.₁O₂.₀₆N₀.₂₃ and 4H-SiC(0001), with two interfaces", "formula": "Al3Ta27C120H24N8O72Si120", "method": "Quenched from the melt with the learned potential PET-MAD, and partly relaxed in r²SCAN with the channel's inner planes held. The barriers use this stack's line-up, HSE06 edges for the channel, and dielectric-dependent PBE0 edges for the vibrating glass. The channel is two mirrored halves, whose backs are capped with hydrogen and face each other across a gap.", "check_against_measurements": {"summary": "Barriers for holes were compared with 18 photoemission values from three groups, mostly of simple oxides on GaN. A change of insulator within one group's values was 0.63 eV off, against 1.03 eV for predicting no change, but among the metal oxides alone it was hardly better than predicting no change. Barriers for electrons failed the same check (1.6 eV off, no better than no change), and oxynitrides, the interface's own dipole and the other properties are unchecked.", "properties": {"barrier for holes": {"bar": "missed, with an error in a change of 0.63 eV, where 0.5 was allowed and predicting no change gives 1.03", "least_change_taken_as_resolved": "0.65 eV"}}, "failed": {"barrier for electrons": "an error in a change of 1.63 eV, against a bar of 0.50 and 1.60 for predicting no change"}}, "known_limit": "Against 12 measured cases on GaN and SiC, ten of this method's conduction edges were within about 0.8 eV, as often high as low. MgO's was about 3 eV too low, and that of an oxide of Al and Ti 1.5 eV too high. So a change in the barrier for electrons between insulators was no better than predicting none.", "caveats": ["By our own rule, a cell is partly crystallised if its cations' strongest Bragg peak is over half a perfect crystal's. Glassy ones have 0.15 to 0.4 of it, and some lie between.", "The hybrid's gaps of these glasses can miss those of real films by about 2 eV either way. Silica's is 9.9 eV against a measured 8.9 (Afanas'ev and Stesmans, 2000), and MgO's barriers on GaN are 2.3 eV for holes and 0.1 for electrons, against a measured 1.2 and 2.8 (Supardan and colleagues, 2019)."], "quench_ps": 14.1, "partly_crystallised": false, "strongest_bragg_peak_of_the_cations": 0.31, "barriers_ev": {"electrons": -0.072, "holes": 1.896}, "r2scan_gap_at_one_k_point_ev": 2.398, "largest_force_left_ev_angstrom": 0.046, "structure_from_learned_potential": {"lattice_angstrom": [[9.228, 5.328, 0.0], [-9.228, 5.328, 0.0], [0.0, 0.0, 45.48]], "sites_fractional": [["Si", 0.0034, 0.5002, 0.6012], ["Si", 0.1646, 0.8292, 0.6031], ["Si", 0.0017, 0.0027, 0.6033], ["Si", 0.17, 0.3365, 0.602], ["Si", 0.3344, 0.6686, 0.6017], ["Si", 0.3396, 0.1704, 0.6029], ["Si", 0.5005, 0.5007, 0.6018], ["Si", 0.6639, 0.8318, 0.6024], ["Si", 0.4983, 0.9954, 0.6037], ["Si", 0.6663, 0.3349, 0.603], ["Si", 0.8311, 0.6688, 0.6026], ["Si", 0.833, 0.174, 0.6042], ["C", 0.1678, 0.6667, 0.588], ["C", 0.3319, 0.9987, 0.59], ["C", 0.1695, 0.1679, 0.5896], ["C", 0.3346, 0.5023, 0.5881], ["C", 0.4999, 0.8327, 0.5878], ["C", 0.5026, 0.3355, 0.5881], ["C", 0.6667, 0.6678, 0.5879], ["C", 0.8334, 0.0035, 0.5907], ["C", 0.6646, 0.167, 0.5896], ["C", 0.8346, 0.5014, 0.5895], ["C", 0.0001, 0.8348, 0.5895], ["C", 0.0011, 0.3329, 0.5884], ["Si", 0.1671, 0.6668, 0.5469], ["Si", 0.333, 0.9996, 0.5479], ["Si", 0.1672, 0.1667, 0.5476], ["Si", 0.3336, 0.5007, 0.547], ["Si", 0.4999, 0.8331, 0.547], ["Si", 0.5006, 0.3336, 0.547], ["Si", 0.6665, 0.6669, 0.547], ["Si", 0.8332, 0.0009, 0.548], ["Si", 0.6661, 0.1665, 0.5478], ["Si", 0.8331, 0.5001, 0.5475], ["Si", 0.0, 0.8337, 0.5476], ["Si", 1.0, 0.3329, 0.5471], ["C", 0.1667, 0.5, 0.5335], ["C", 0.3333, 0.8333, 0.5335], ["C", 0.1667, 1.0, 0.5335], ["C", 0.3333, 0.3333, 0.5335], ["C", 0.5, 0.6667, 0.5335], ["C", 0.5, 0.1667, 0.5335], ["C", 0.6667, 0.5, 0.5335], ["C", 0.8333, 0.8333, 0.5335], ["C", 0.6667, 1.0, 0.5335], ["C", 0.8333, 0.3333, 0.5335], ["C", 0.0, 0.6667, 0.5335], ["C", 0.0, 0.1667, 0.5335], ["Si", 0.1667, 0.5, 0.4918], ["Si", 0.3333, 0.8333, 0.4918], ["Si", 0.1667, 1.0, 0.4918], ["Si", 0.3333, 0.3333, 0.4918], ["Si", 0.5, 0.6667, 0.4918], ["Si", 0.5, 0.1667, 0.4918], ["Si", 0.6667, 0.5, 0.4918], ["Si", 0.8333, 0.8333, 0.4918], ["Si", 0.6667, 1.0, 0.4918], ["Si", 0.8333, 0.3333, 0.4918], ["Si", 0.0, 0.6667, 0.4918], ["Si", 0.0, 0.1667, 0.4918], ["C", 0.1667, 0.6667, 0.478], ["C", 0.3333, 0.0, 0.478], ["C", 0.1667, 0.1667, 0.478], ["C", 0.3333, 0.5, 0.478], ["C", 0.5, 0.8333, 0.478], ["C", 0.5, 0.3333, 0.478], ["C", 0.6667, 0.6667, 0.478], ["C", 0.8333, 0.0, 0.478], ["C", 0.6667, 0.1667, 0.478], ["C", 0.8333, 0.5, 0.478], ["C", 0.0, 0.8333, 0.478], ["C", 0.0, 0.3333, 0.478], ["Si", 0.1667, 0.6667, 0.4365], ["Si", 0.3333, 0.0, 0.4365], ["Si", 0.1667, 0.1667, 0.4365], ["Si", 0.3333, 0.5, 0.4365], ["Si", 0.5, 0.8333, 0.4365], ["Si", 0.5, 0.3333, 0.4365], ["Si", 0.6667, 0.6667, 0.4365], ["Si", 0.8333, 0.0, 0.4365], ["Si", 0.6667, 0.1667, 0.4365], ["Si", 0.8333, 0.5, 0.4365], ["Si", 0.0, 0.8333, 0.4365], ["Si", 0.0, 0.3333, 0.4365], ["C", 1.0, 0.5, 0.4228], ["C", 0.1667, 0.8333, 0.4228], ["C", 0.0, 0.0, 0.4228], ["C", 0.1667, 0.3333, 0.4228], ["C", 0.3333, 0.6667, 0.4228], ["C", 0.3333, 0.1667, 0.4228], ["C", 0.5, 0.5, 0.4228], ["C", 0.6667, 0.8333, 0.4228], ["C", 0.5, 1.0, 0.4228], ["C", 0.6667, 0.3333, 0.4228], ["C", 0.8333, 0.6667, 0.4228], ["C", 0.8333, 0.1667, 0.4228], ["Si", 1.0, 0.5, 0.3811], ["Si", 0.1667, 0.8333, 0.3811], ["Si", 0.0, 0.0, 0.3811], ["Si", 0.1667, 0.3333, 0.3811], ["Si", 0.3333, 0.6667, 0.3811], ["Si", 0.3333, 0.1667, 0.3811], ["Si", 0.5, 0.5, 0.3811], ["Si", 0.6667, 0.8333, 0.3811], ["Si", 0.5, 1.0, 0.3811], ["Si", 0.6667, 0.3333, 0.3811], ["Si", 0.8333, 0.6667, 0.3811], ["Si", 0.8333, 0.1667, 0.3811], ["C", 0.1667, 0.6667, 0.3672], ["C", 0.3333, 0.0, 0.3672], ["C", 0.1667, 0.1667, 0.3672], ["C", 0.3333, 0.5, 0.3672], ["C", 0.5, 0.8333, 0.3672], ["C", 0.5, 0.3333, 0.3672], ["C", 0.6667, 0.6667, 0.3672], ["C", 0.8333, 0.0, 0.3672], ["C", 0.6667, 0.1667, 0.3672], ["C", 0.8333, 0.5, 0.3672], ["C", 0.0, 0.8333, 0.3672], ["C", 0.0, 0.3333, 0.3672], ["H", 0.1667, 0.6667, 0.3437], ["H", 0.3333, 0.0, 0.3437], ["H", 0.1667, 0.1667, 0.3437], ["H", 0.3333, 0.5, 0.3437], ["H", 0.5, 0.8333, 0.3437], ["H", 0.5, 0.3333, 0.3437], ["H", 0.6667, 0.6667, 0.3437], ["H", 0.8333, 0.0, 0.3437], ["H", 0.6667, 0.1667, 0.3437], ["H", 0.8333, 0.5, 0.3437], ["H", 0.0, 0.8333, 0.3437], ["H", 0.0, 0.3333, 0.3437], ["Si", 0.0016, 0.5088, 0.998], ["Si", 0.1654, 0.8363, 0.0007], ["Si", 0.9979, 0.0021, 0.0009], ["Si", 0.1676, 0.3352, 0.0006], ["Si", 0.337, 0.6706, 0.9997], ["Si", 0.3316, 0.1693, 1.0], ["Si", 0.4988, 0.5003, 0.0007], ["Si", 0.6695, 0.8373, 0.9989], ["Si", 0.498, 0.0049, 0.0003], ["Si", 0.6644, 0.3351, 0.9997], ["Si", 0.8307, 0.6664, 0.0009], ["Si", 0.8324, 0.1704, 0.9989], ["C", 0.1694, 0.6703, 0.0133], ["C", 0.3312, 0.003, 0.014], ["C", 0.1662, 0.1682, 0.0142], ["C", 0.3338, 0.5025, 0.0141], ["C", 0.5029, 0.8385, 0.0129], ["C", 0.4986, 0.3344, 0.0142], ["C", 0.6647, 0.6689, 0.0138], ["C", 0.8313, 0.0031, 0.0139], ["C", 0.6658, 0.1698, 0.0136], ["C", 0.8324, 0.5, 0.0137], ["C", 0.9979, 0.8337, 0.0144], ["C", 0.0007, 0.3387, 0.0122], ["Si", 0.167, 0.6669, 0.055], ["Si", 0.3328, 0.0006, 0.0554], ["Si", 0.1668, 0.1669, 0.0555], ["Si", 0.3334, 0.5005, 0.0554], ["Si", 0.5009, 0.8345, 0.0549], ["Si", 0.4998, 0.3334, 0.0555], ["Si", 0.6663, 0.6673, 0.0553], ["Si", 0.8324, 0.0003, 0.0552], ["Si", 0.6667, 0.1673, 0.0551], ["Si", 0.8333, 0.4996, 0.0551], ["Si", 0.9996, 0.8332, 0.0555], ["Si", 1.0, 0.3345, 0.0545], ["C", 0.1667, 0.5, 0.0691], ["C", 0.3333, 0.8333, 0.0691], ["C", 0.1667, 1.0, 0.0691], ["C", 0.3333, 0.3333, 0.0691], ["C", 0.5, 0.6667, 0.0691], ["C", 0.5, 0.1667, 0.0691], ["C", 0.6667, 0.5, 0.0691], ["C", 0.8333, 0.8333, 0.0691], ["C", 0.6667, 1.0, 0.0691], ["C", 0.8333, 0.3333, 0.0691], ["C", 0.0, 0.6667, 0.0691], ["C", 0.0, 0.1667, 0.0691], ["Si", 0.1667, 0.5, 0.1107], ["Si", 0.3333, 0.8333, 0.1107], ["Si", 0.1667, 1.0, 0.1107], ["Si", 0.3333, 0.3333, 0.1107], ["Si", 0.5, 0.6667, 0.1107], ["Si", 0.5, 0.1667, 0.1107], ["Si", 0.6667, 0.5, 0.1107], ["Si", 0.8333, 0.8333, 0.1107], ["Si", 0.6667, 1.0, 0.1107], ["Si", 0.8333, 0.3333, 0.1107], ["Si", 0.0, 0.6667, 0.1107], ["Si", 0.0, 0.1667, 0.1107], ["C", 0.1667, 0.6667, 0.1246], ["C", 0.3333, 0.0, 0.1246], ["C", 0.1667, 0.1667, 0.1246], ["C", 0.3333, 0.5, 0.1246], ["C", 0.5, 0.8333, 0.1246], ["C", 0.5, 0.3333, 0.1246], ["C", 0.6667, 0.6667, 0.1246], ["C", 0.8333, 0.0, 0.1246], ["C", 0.6667, 0.1667, 0.1246], ["C", 0.8333, 0.5, 0.1246], ["C", 0.0, 0.8333, 0.1246], ["C", 0.0, 0.3333, 0.1246], ["Si", 0.1667, 0.6667, 0.1661], ["Si", 0.3333, 0.0, 0.1661], ["Si", 0.1667, 0.1667, 0.1661], ["Si", 0.3333, 0.5, 0.1661], ["Si", 0.5, 0.8333, 0.1661], ["Si", 0.5, 0.3333, 0.1661], ["Si", 0.6667, 0.6667, 0.1661], ["Si", 0.8333, 0.0, 0.1661], ["Si", 0.6667, 0.1667, 0.1661], ["Si", 0.8333, 0.5, 0.1661], ["Si", 0.0, 0.8333, 0.1661], ["Si", 0.0, 0.3333, 0.1661], ["C", 1.0, 0.5, 0.1798], ["C", 0.1667, 0.8333, 0.1798], ["C", 0.0, 0.0, 0.1798], ["C", 0.1667, 0.3333, 0.1798], ["C", 0.3333, 0.6667, 0.1798], ["C", 0.3333, 0.1667, 0.1798], ["C", 0.5, 0.5, 0.1798], ["C", 0.6667, 0.8333, 0.1798], ["C", 0.5, 1.0, 0.1798], ["C", 0.6667, 0.3333, 0.1798], ["C", 0.8333, 0.6667, 0.1798], ["C", 0.8333, 0.1667, 0.1798], ["Si", 1.0, 0.5, 0.2214], ["Si", 0.1667, 0.8333, 0.2214], ["Si", 0.0, 0.0, 0.2214], ["Si", 0.1667, 0.3333, 0.2214], ["Si", 0.3333, 0.6667, 0.2214], ["Si", 0.3333, 0.1667, 0.2214], ["Si", 0.5, 0.5, 0.2214], ["Si", 0.6667, 0.8333, 0.2214], ["Si", 0.5, 1.0, 0.2214], ["Si", 0.6667, 0.3333, 0.2214], ["Si", 0.8333, 0.6667, 0.2214], ["Si", 0.8333, 0.1667, 0.2214], ["C", 0.1667, 0.6667, 0.2353], ["C", 0.3333, 0.0, 0.2353], ["C", 0.1667, 0.1667, 0.2353], ["C", 0.3333, 0.5, 0.2353], ["C", 0.5, 0.8333, 0.2353], ["C", 0.5, 0.3333, 0.2353], ["C", 0.6667, 0.6667, 0.2353], ["C", 0.8333, 0.0, 0.2353], ["C", 0.6667, 0.1667, 0.2353], ["C", 0.8333, 0.5, 0.2353], ["C", 0.0, 0.8333, 0.2353], ["C", 0.0, 0.3333, 0.2353], ["H", 0.1667, 0.6667, 0.2588], ["H", 0.3333, 0.0, 0.2588], ["H", 0.1667, 0.1667, 0.2588], ["H", 0.3333, 0.5, 0.2588], ["H", 0.5, 0.8333, 0.2588], ["H", 0.5, 0.3333, 0.2588], ["H", 0.6667, 0.6667, 0.2588], ["H", 0.8333, 0.0, 0.2588], ["H", 0.6667, 0.1667, 0.2588], ["H", 0.8333, 0.5, 0.2588], ["H", 0.0, 0.8333, 0.2588], ["H", 0.0, 0.3333, 0.2588], ["O", 0.4883, 0.325, 0.9199], ["O", 0.5392, 0.6125, 0.8002], ["Ta", 0.9851, 0.9607, 0.6803], ["O", 0.8031, 0.8312, 0.7681], ["Ta", 0.6495, 0.0765, 0.719], ["N", 0.8533, 0.464, 0.8529], ["O", 0.6481, 0.335, 0.9633], ["O", 0.6415, 0.488, 0.6868], ["O", 0.825, 0.9707, 0.8146], ["O", 0.9368, 0.3262, 0.906], ["O", 0.4975, 0.8156, 0.9083], ["Ta", 0.0341, 0.2523, 0.7309], ["O", 0.4001, 0.3051, 0.7842], ["N", 0.1118, 0.6977, 0.9014], ["Ta", 0.7205, 0.8176, 0.8378], ["O", 0.996, 0.1275, 0.7641], ["O", 0.8135, 0.6735, 0.6383], ["O", 0.7825, 0.6861, 0.8237], ["N", 0.4994, 0.4986, 0.6393], ["Ta", 0.0067, 0.0764, 0.8823], ["O", 0.9881, 0.0016, 0.966], ["O", 0.7996, 0.8138, 0.6899], ["Ta", 0.1833, 0.6404, 0.7679], ["O", 0.6265, 0.9701, 0.6863], ["O", 0.2707, 0.07, 0.7464], ["O", 0.2015, 0.5269, 0.6848], ["Ta", 0.1471, 0.6598, 0.668], ["O", 0.0786, 0.7648, 0.8432], ["N", 0.0301, 0.1177, 0.7032], ["Ta", 0.8549, 0.3735, 0.7732], ["O", 0.6731, 0.2557, 0.6916], ["Ta", 0.4537, 0.9092, 0.8196], ["Ta", 0.9788, 0.4931, 0.8856], ["O", 0.6437, 0.1562, 0.916], ["Ta", 0.7913, 0.0198, 0.7731], ["O", 0.0059, 0.5431, 0.9628], ["O", 0.1541, 0.8347, 0.9647], ["O", 0.3698, 0.9266, 0.8564], ["Ta", 0.4917, 0.6897, 0.933], ["O", 0.2998, 0.7617, 0.8013], ["Ta", 0.2031, 0.8796, 0.8774], ["O", 0.9628, 0.5595, 0.6851], ["Ta", 0.279, 0.9497, 0.7155], ["O", 0.8311, 0.8904, 0.8705], ["O", 0.8381, 0.2098, 0.6396], ["Ta", 0.6637, 0.6483, 0.6662], ["O", 0.8805, 0.2522, 0.8021], ["O", 0.4945, 0.9701, 0.6385], ["O", 0.3602, 0.343, 0.6868], ["Al", 0.813, 0.1735, 0.9262], ["O", 0.4091, 0.0595, 0.8049], ["O", 0.032, 0.4595, 0.7483], ["O", 0.1213, 0.4863, 0.8598], ["O", 0.5452, 0.8195, 0.8417], ["Ta", 0.9228, 0.6071, 0.824], ["Ta", 0.4394, 0.1633, 0.7711], ["O", 0.1872, 0.3337, 0.9648], ["O", 0.8648, 0.0409, 0.9155], ["Ta", 0.6781, 0.5096, 0.9365], ["O", 0.4851, 0.0184, 0.9646], ["O", 0.3963, 0.1156, 0.6918], ["O", 0.3414, 0.6242, 0.7585], ["O", 0.9617, 0.8402, 0.9204], ["O", 0.2345, 0.3609, 0.7424], ["O", 0.4981, 0.4938, 0.9641], ["Ta", 0.8526, 0.352, 0.6688], ["O", 0.3256, 0.0112, 0.9097], ["O", 0.8259, 0.1728, 0.9638], ["O", 0.3508, 0.4988, 0.917], ["Ta", 0.3057, 0.3247, 0.9349], ["O", 0.6425, 0.2778, 0.7665], ["O", 0.6435, 0.6483, 0.9175], ["O", 0.6671, 0.9297, 0.7409], ["O", 0.5589, 0.5346, 0.749], ["Al", 0.8552, 0.8994, 0.9404], ["O", 0.1261, 0.0045, 0.8693], ["O", 0.6466, 0.8158, 0.6383], ["O", 0.3614, 0.6789, 0.9642], ["Ta", 0.01, 0.7045, 0.938], ["O", 0.3089, 0.815, 0.6893], ["Ta", 0.5012, 0.2908, 0.6703], ["O", 0.6784, 0.8331, 0.9615], ["O", 0.9427, 0.2998, 0.6953], ["O", 0.149, 0.7955, 0.6385], ["O", 0.6687, 0.3404, 0.6397], ["O", 0.1627, 0.1998, 0.9091], ["Ta", 0.705, 0.6388, 0.7777], ["O", 0.3696, 0.1885, 0.6383], ["O", 0.0115, 0.4974, 0.6373], ["O", 0.0155, 0.2, 0.853], ["Ta", 0.3303, 0.4758, 0.666], ["O", 0.224, 0.4104, 0.8042], ["N", 0.8185, 0.6531, 0.9633], ["Ta", 0.3811, 0.4692, 0.7711], ["O", 0.3328, 0.6724, 0.6387], ["O", 0.338, 0.1797, 0.9633], ["Al", 0.5096, 0.8379, 0.6604], ["O", 0.1843, 0.7815, 0.7447], ["O", 0.8345, 0.5215, 0.9143], ["Ta", 0.4807, 0.1369, 0.9337], ["O", 0.0068, 0.0072, 0.6395], ["N", 0.8249, 0.5459, 0.782], ["O", 0.6156, 0.9966, 0.7945], ["N", 0.8209, 0.1992, 0.7455], ["O", 0.4963, 0.6683, 0.6807], ["N", 0.0387, 0.5274, 0.8027], ["Ta", 0.0634, 0.3731, 0.8251], ["O", 0.1881, 0.3528, 0.6377], ["O", 0.474, 0.0252, 0.7387], ["O", 0.1016, 0.8882, 0.6949]]}, "structure_after_r2scan": {"lattice_angstrom": [[9.228, 5.328, 0.0], [-9.228, 5.328, 0.0], [0.0, 0.0, 45.48]], "sites_fractional": [["Si", 0.002, 0.4982, 0.6011], ["Si", 0.1631, 0.8264, 0.603], ["Si", 0.0019, 0.9994, 0.6036], ["Si", 0.1687, 0.3337, 0.6019], ["Si", 0.3323, 0.6655, 0.6016], ["Si", 0.3386, 0.1673, 0.6028], ["Si", 0.499, 0.4974, 0.602], ["Si", 0.6613, 0.8284, 0.6026], ["Si", 0.497, 0.9928, 0.6035], ["Si", 0.6662, 0.333, 0.6026], ["Si", 0.8294, 0.6665, 0.6023], ["Si", 0.8325, 0.1716, 0.6036], ["C", 0.1664, 0.6645, 0.588], ["C", 0.3306, 0.9963, 0.5899], ["C", 0.1686, 0.1656, 0.5897], ["C", 0.3336, 0.4999, 0.5882], ["C", 0.4985, 0.8303, 0.5878], ["C", 0.5017, 0.333, 0.5882], ["C", 0.6649, 0.6652, 0.5879], ["C", 0.8327, 0.0006, 0.5914], ["C", 0.6637, 0.1646, 0.5895], ["C", 0.8339, 0.4999, 0.5894], ["C", 0.999, 0.8321, 0.5894], ["C", 0.0007, 0.3315, 0.5884], ["Si", 0.1669, 0.6664, 0.5468], ["Si", 0.3326, 0.9991, 0.5478], ["Si", 0.1671, 0.1662, 0.5476], ["Si", 0.3337, 0.5004, 0.547], ["Si", 0.4996, 0.8325, 0.547], ["Si", 0.5005, 0.3332, 0.5471], ["Si", 0.6659, 0.6663, 0.547], ["Si", 0.8331, 0.0003, 0.5482], ["Si", 0.6658, 0.1661, 0.5477], ["Si", 0.8331, 0.4999, 0.5474], ["Si", 0.9999, 0.8332, 0.5476], ["Si", 0.0001, 0.3328, 0.5471], ["C", 0.1667, 0.5, 0.5335], ["C", 0.3333, 0.8333, 0.5335], ["C", 0.1667, 1.0, 0.5335], ["C", 0.3333, 0.3333, 0.5335], ["C", 0.5, 0.6667, 0.5335], ["C", 0.5, 0.1667, 0.5335], ["C", 0.6667, 0.5, 0.5335], ["C", 0.8333, 0.8333, 0.5335], ["C", 0.6667, 1.0, 0.5335], ["C", 0.8333, 0.3333, 0.5335], ["C", 0.0, 0.6667, 0.5335], ["C", 0.0, 0.1667, 0.5335], ["Si", 0.1667, 0.5, 0.4918], ["Si", 0.3333, 0.8333, 0.4918], ["Si", 0.1667, 1.0, 0.4918], ["Si", 0.3333, 0.3333, 0.4918], ["Si", 0.5, 0.6667, 0.4918], ["Si", 0.5, 0.1667, 0.4918], ["Si", 0.6667, 0.5, 0.4918], ["Si", 0.8333, 0.8333, 0.4918], ["Si", 0.6667, 1.0, 0.4918], ["Si", 0.8333, 0.3333, 0.4918], ["Si", 0.0, 0.6667, 0.4918], ["Si", 0.0, 0.1667, 0.4918], ["C", 0.1667, 0.6667, 0.478], ["C", 0.3333, 0.0, 0.478], ["C", 0.1667, 0.1667, 0.478], ["C", 0.3333, 0.5, 0.478], ["C", 0.5, 0.8333, 0.478], ["C", 0.5, 0.3333, 0.478], ["C", 0.6667, 0.6667, 0.478], ["C", 0.8333, 0.0, 0.478], ["C", 0.6667, 0.1667, 0.478], ["C", 0.8333, 0.5, 0.478], ["C", 0.0, 0.8333, 0.478], ["C", 0.0, 0.3333, 0.478], ["Si", 0.1667, 0.6667, 0.4365], ["Si", 0.3333, 0.0, 0.4365], ["Si", 0.1667, 0.1667, 0.4365], ["Si", 0.3333, 0.5, 0.4365], ["Si", 0.5, 0.8333, 0.4365], ["Si", 0.5, 0.3333, 0.4365], ["Si", 0.6667, 0.6667, 0.4365], ["Si", 0.8333, 0.0, 0.4365], ["Si", 0.6667, 0.1667, 0.4365], ["Si", 0.8333, 0.5, 0.4365], ["Si", 0.0, 0.8333, 0.4365], ["Si", 0.0, 0.3333, 0.4365], ["C", 1.0, 0.5, 0.4228], ["C", 0.1667, 0.8333, 0.4228], ["C", 0.0, 0.0, 0.4228], ["C", 0.1667, 0.3333, 0.4228], ["C", 0.3333, 0.6667, 0.4228], ["C", 0.3333, 0.1667, 0.4228], ["C", 0.5, 0.5, 0.4228], ["C", 0.6667, 0.8333, 0.4228], ["C", 0.5, 1.0, 0.4228], ["C", 0.6667, 0.3333, 0.4228], ["C", 0.8333, 0.6667, 0.4228], ["C", 0.8333, 0.1667, 0.4228], ["Si", 1.0, 0.5, 0.3811], ["Si", 0.1667, 0.8333, 0.3811], ["Si", 0.0, 0.0, 0.3811], ["Si", 0.1667, 0.3333, 0.3811], ["Si", 0.3333, 0.6667, 0.3811], ["Si", 0.3333, 0.1667, 0.3811], ["Si", 0.5, 0.5, 0.3811], ["Si", 0.6667, 0.8333, 0.3811], ["Si", 0.5, 1.0, 0.3811], ["Si", 0.6667, 0.3333, 0.3811], ["Si", 0.8333, 0.6667, 0.3811], ["Si", 0.8333, 0.1667, 0.3811], ["C", 0.1667, 0.6667, 0.3672], ["C", 0.3333, 0.0, 0.3672], ["C", 0.1667, 0.1667, 0.3672], ["C", 0.3333, 0.5, 0.3672], ["C", 0.5, 0.8333, 0.3672], ["C", 0.5, 0.3333, 0.3672], ["C", 0.6667, 0.6667, 0.3672], ["C", 0.8333, 0.0, 0.3672], ["C", 0.6667, 0.1667, 0.3672], ["C", 0.8333, 0.5, 0.3672], ["C", 0.0, 0.8333, 0.3672], ["C", 0.0, 0.3333, 0.3672], ["H", 0.1667, 0.6667, 0.3437], ["H", 0.3333, 0.0, 0.3437], ["H", 0.1667, 0.1667, 0.3437], ["H", 0.3333, 0.5, 0.3437], ["H", 0.5, 0.8333, 0.3437], ["H", 0.5, 0.3333, 0.3437], ["H", 0.6667, 0.6667, 0.3437], ["H", 0.8333, 0.0, 0.3437], ["H", 0.6667, 0.1667, 0.3437], ["H", 0.8333, 0.5, 0.3437], ["H", 0.0, 0.8333, 0.3437], ["H", 0.0, 0.3333, 0.3437], ["Si", 0.0016, 0.507, 0.9983], ["Si", 0.1664, 0.8355, 0.0011], ["Si", 0.9961, 0.9984, 0.0005], ["Si", 0.168, 0.3332, 0.0003], ["Si", 0.3364, 0.6682, 0.9999], ["Si", 0.3325, 0.1676, 0.0001], ["Si", 0.4997, 0.4988, 0.0007], ["Si", 0.6681, 0.835, 0.9993], ["Si", 0.4989, 0.0033, 0.0007], ["Si", 0.6657, 0.3341, 1.0], ["Si", 0.8325, 0.6664, 0.0007], ["Si", 0.8325, 0.1673, 0.9988], ["C", 0.1696, 0.6689, 0.0133], ["C", 0.3322, 0.0017, 0.014], ["C", 0.1654, 0.1656, 0.0137], ["C", 0.3339, 0.5006, 0.0139], ["C", 0.5019, 0.8365, 0.013], ["C", 0.4993, 0.333, 0.0141], ["C", 0.6655, 0.6675, 0.0136], ["C", 0.8311, 0.0011, 0.014], ["C", 0.667, 0.1687, 0.0135], ["C", 0.8329, 0.4996, 0.0136], ["C", 0.999, 0.8328, 0.0145], ["C", 0.001, 0.3369, 0.0117], ["Si", 0.167, 0.6666, 0.0551], ["Si", 0.3328, 0.0004, 0.0555], ["Si", 0.1664, 0.1662, 0.0552], ["Si", 0.3334, 0.5, 0.0553], ["Si", 0.5008, 0.8341, 0.055], ["Si", 0.4998, 0.3331, 0.0555], ["Si", 0.6665, 0.6669, 0.0553], ["Si", 0.8323, 1.0, 0.0552], ["Si", 0.6669, 0.1671, 0.0551], ["Si", 0.8333, 0.4996, 0.0552], ["Si", 0.9996, 0.8329, 0.0555], ["Si", 0.0001, 0.3342, 0.0545], ["C", 0.1667, 0.5, 0.0691], ["C", 0.3333, 0.8333, 0.0691], ["C", 0.1667, 1.0, 0.0691], ["C", 0.3333, 0.3333, 0.0691], ["C", 0.5, 0.6667, 0.0691], ["C", 0.5, 0.1667, 0.0691], ["C", 0.6667, 0.5, 0.0691], ["C", 0.8333, 0.8333, 0.0691], ["C", 0.6667, 1.0, 0.0691], ["C", 0.8333, 0.3333, 0.0691], ["C", 0.0, 0.6667, 0.0691], ["C", 0.0, 0.1667, 0.0691], ["Si", 0.1667, 0.5, 0.1107], ["Si", 0.3333, 0.8333, 0.1107], ["Si", 0.1667, 1.0, 0.1107], ["Si", 0.3333, 0.3333, 0.1107], ["Si", 0.5, 0.6667, 0.1107], ["Si", 0.5, 0.1667, 0.1107], ["Si", 0.6667, 0.5, 0.1107], ["Si", 0.8333, 0.8333, 0.1107], ["Si", 0.6667, 1.0, 0.1107], ["Si", 0.8333, 0.3333, 0.1107], ["Si", 0.0, 0.6667, 0.1107], ["Si", 0.0, 0.1667, 0.1107], ["C", 0.1667, 0.6667, 0.1246], ["C", 0.3333, 0.0, 0.1246], ["C", 0.1667, 0.1667, 0.1246], ["C", 0.3333, 0.5, 0.1246], ["C", 0.5, 0.8333, 0.1246], ["C", 0.5, 0.3333, 0.1246], ["C", 0.6667, 0.6667, 0.1246], ["C", 0.8333, 0.0, 0.1246], ["C", 0.6667, 0.1667, 0.1246], ["C", 0.8333, 0.5, 0.1246], ["C", 0.0, 0.8333, 0.1246], ["C", 0.0, 0.3333, 0.1246], ["Si", 0.1667, 0.6667, 0.1661], ["Si", 0.3333, 0.0, 0.1661], ["Si", 0.1667, 0.1667, 0.1661], ["Si", 0.3333, 0.5, 0.1661], ["Si", 0.5, 0.8333, 0.1661], ["Si", 0.5, 0.3333, 0.1661], ["Si", 0.6667, 0.6667, 0.1661], ["Si", 0.8333, 0.0, 0.1661], ["Si", 0.6667, 0.1667, 0.1661], ["Si", 0.8333, 0.5, 0.1661], ["Si", 0.0, 0.8333, 0.1661], ["Si", 0.0, 0.3333, 0.1661], ["C", 1.0, 0.5, 0.1798], ["C", 0.1667, 0.8333, 0.1798], ["C", 0.0, 0.0, 0.1798], ["C", 0.1667, 0.3333, 0.1798], ["C", 0.3333, 0.6667, 0.1798], ["C", 0.3333, 0.1667, 0.1798], ["C", 0.5, 0.5, 0.1798], ["C", 0.6667, 0.8333, 0.1798], ["C", 0.5, 1.0, 0.1798], ["C", 0.6667, 0.3333, 0.1798], ["C", 0.8333, 0.6667, 0.1798], ["C", 0.8333, 0.1667, 0.1798], ["Si", 1.0, 0.5, 0.2214], ["Si", 0.1667, 0.8333, 0.2214], ["Si", 0.0, 0.0, 0.2214], ["Si", 0.1667, 0.3333, 0.2214], ["Si", 0.3333, 0.6667, 0.2214], ["Si", 0.3333, 0.1667, 0.2214], ["Si", 0.5, 0.5, 0.2214], ["Si", 0.6667, 0.8333, 0.2214], ["Si", 0.5, 1.0, 0.2214], ["Si", 0.6667, 0.3333, 0.2214], ["Si", 0.8333, 0.6667, 0.2214], ["Si", 0.8333, 0.1667, 0.2214], ["C", 0.1667, 0.6667, 0.2353], ["C", 0.3333, 0.0, 0.2353], ["C", 0.1667, 0.1667, 0.2353], ["C", 0.3333, 0.5, 0.2353], ["C", 0.5, 0.8333, 0.2353], ["C", 0.5, 0.3333, 0.2353], ["C", 0.6667, 0.6667, 0.2353], ["C", 0.8333, 0.0, 0.2353], ["C", 0.6667, 0.1667, 0.2353], ["C", 0.8333, 0.5, 0.2353], ["C", 0.0, 0.8333, 0.2353], ["C", 0.0, 0.3333, 0.2353], ["H", 0.1667, 0.6667, 0.2588], ["H", 0.3333, 0.0, 0.2588], ["H", 0.1667, 0.1667, 0.2588], ["H", 0.3333, 0.5, 0.2588], ["H", 0.5, 0.8333, 0.2588], ["H", 0.5, 0.3333, 0.2588], ["H", 0.6667, 0.6667, 0.2588], ["H", 0.8333, 0.0, 0.2588], ["H", 0.6667, 0.1667, 0.2588], ["H", 0.8333, 0.5, 0.2588], ["H", 0.0, 0.8333, 0.2588], ["H", 0.0, 0.3333, 0.2588], ["O", 0.4961, 0.3234, 0.9197], ["O", 0.5592, 0.577, 0.8027], ["Ta", 0.0026, 0.9482, 0.68], ["O", 0.7939, 0.7849, 0.7628], ["Ta", 0.6854, 0.086, 0.7149], ["N", 0.8665, 0.4527, 0.853], ["O", 0.6547, 0.3375, 0.9634], ["O", 0.6384, 0.4886, 0.6865], ["O", 0.8218, 0.9244, 0.8114], ["O", 0.9366, 0.3165, 0.9076], ["O", 0.4896, 0.8071, 0.909], ["Ta", 0.041, 0.2164, 0.7351], ["O", 0.4055, 0.2626, 0.7874], ["N", 0.1186, 0.6874, 0.9029], ["Ta", 0.7266, 0.7766, 0.8361], ["O", 0.9944, 0.0717, 0.7631], ["O", 0.8095, 0.6696, 0.6381], ["O", 0.8084, 0.6612, 0.8204], ["N", 0.4951, 0.4902, 0.6399], ["Ta", 0.0096, 0.0386, 0.8852], ["O", 0.9783, 0.9862, 0.9657], ["O", 0.8123, 0.8134, 0.6886], ["Ta", 0.2001, 0.6088, 0.7675], ["O", 0.6315, 0.9679, 0.6837], ["O", 0.2767, 0.0271, 0.7501], ["O", 0.1879, 0.5148, 0.6842], ["Ta", 0.1404, 0.6557, 0.6684], ["O", 0.1058, 0.7486, 0.8427], ["N", 0.0428, 0.109, 0.7019], ["Ta", 0.8733, 0.3421, 0.777], ["O", 0.6539, 0.2486, 0.6896], ["Ta", 0.4633, 0.8743, 0.8205], ["Ta", 0.983, 0.4826, 0.8871], ["O", 0.6494, 0.1476, 0.9161], ["Ta", 0.7817, 0.9717, 0.7697], ["O", 0.006, 0.5427, 0.9629], ["O", 0.1574, 0.8356, 0.9647], ["O", 0.3891, 0.9001, 0.8577], ["Ta", 0.4887, 0.6836, 0.9336], ["O", 0.3116, 0.7299, 0.8014], ["Ta", 0.2228, 0.8638, 0.878], ["O", 0.954, 0.5418, 0.6858], ["Ta", 0.297, 0.9409, 0.7153], ["O", 0.8404, 0.861, 0.8682], ["O", 0.8364, 0.2083, 0.639], ["Ta", 0.662, 0.6507, 0.666], ["O", 0.897, 0.2308, 0.8081], ["O", 0.4896, 0.966, 0.6381], ["O", 0.3549, 0.3406, 0.6878], ["Al", 0.8158, 0.1558, 0.9261], ["O", 0.4193, 0.0249, 0.8065], ["O", 0.0494, 0.4215, 0.7494], ["O", 0.1278, 0.4667, 0.863], ["O", 0.5534, 0.7814, 0.841], ["Ta", 0.952, 0.5915, 0.8235], ["Ta", 0.4558, 0.1298, 0.773], ["O", 0.1883, 0.3295, 0.9644], ["O", 0.8592, 0.0173, 0.9153], ["Ta", 0.6803, 0.5075, 0.9362], ["O", 0.4886, 0.0169, 0.9649], ["O", 0.3794, 0.1102, 0.6925], ["O", 0.3559, 0.5844, 0.7606], ["O", 0.9716, 0.8423, 0.9188], ["O", 0.2374, 0.317, 0.7482], ["O", 0.5015, 0.4918, 0.9639], ["Ta", 0.8397, 0.344, 0.6676], ["O", 0.3394, 0.0031, 0.9096], ["O", 0.8265, 0.1649, 0.9637], ["O", 0.3561, 0.4917, 0.9167], ["Ta", 0.307, 0.3164, 0.9353], ["O", 0.6606, 0.2511, 0.7747], ["O", 0.655, 0.6567, 0.9186], ["O", 0.6707, 0.9122, 0.7355], ["O", 0.5614, 0.4822, 0.752], ["Al", 0.8441, 0.8695, 0.9411], ["O", 0.1402, 0.9823, 0.87], ["O", 0.6358, 0.8047, 0.6383], ["O", 0.3574, 0.6725, 0.9642], ["Ta", 0.0165, 0.704, 0.9386], ["O", 0.3265, 0.8091, 0.6863], ["Ta", 0.4955, 0.2907, 0.6704], ["O", 0.6709, 0.8247, 0.962], ["O", 0.8829, 0.2482, 0.6971], ["O", 0.1446, 0.7907, 0.6387], ["O", 0.6714, 0.341, 0.6397], ["O", 0.1667, 0.1807, 0.9105], ["Ta", 0.7207, 0.6011, 0.7771], ["O", 0.3686, 0.1827, 0.6384], ["O", 0.0076, 0.4952, 0.6376], ["O", 0.0236, 0.171, 0.8567], ["Ta", 0.3253, 0.471, 0.6661], ["O", 0.243, 0.3793, 0.8098], ["N", 0.8246, 0.6607, 0.9625], ["Ta", 0.39, 0.4285, 0.7758], ["O", 0.3261, 0.6649, 0.6388], ["O", 0.3421, 0.1773, 0.9632], ["Al", 0.4925, 0.8301, 0.6611], ["O", 0.2171, 0.752, 0.7426], ["O", 0.8357, 0.5189, 0.9138], ["Ta", 0.4897, 0.1346, 0.9338], ["O", 0.013, 0.9983, 0.6398], ["N", 0.8556, 0.5254, 0.78], ["O", 0.6176, 0.9565, 0.7925], ["N", 0.8331, 0.1689, 0.7501], ["O", 0.4905, 0.661, 0.6811], ["N", 0.0579, 0.4993, 0.8034], ["Ta", 0.0792, 0.346, 0.8298], ["O", 0.1848, 0.3474, 0.6377], ["O", 0.5059, 0.0422, 0.7348], ["O", 0.1091, 0.8593, 0.6959]]}, "definitions": "The barrier for holes is the channel's valence edge less the insulator's, and that for electrons is the insulator's conduction edge less the channel's. By our own rule, the glass's valence edge passes over one filled level for every 20 anions, which in oxides usually puts it 0.2 to 0.7 eV under the highest, and with nitrogen can put it further. Its conduction edge passes over up to as many empty levels that are spread over fewer than ten atoms.", "run_times": ["r²SCAN and HSE06 on the channel's crystal (8 atoms): 8 s on 16 vCPUs (Intel Xeon).", "melt, quench and vibrations of the glass with PET-MAD, 6 runs (102 atoms): 1,990 to 2,367 s each on 4 vCPUs (AMD EPYC).", "r²SCAN relaxation of the glass in the DFT code, 6 runs (102 atoms): 331 to 698 s each on 16 vCPUs (Intel Xeon).", "levels of the glass in the DFT code, once with HSE06 and twice with dielectric-dependent PBE0, 6 runs (102 atoms): 320 to 874 s each on 16 vCPUs (Intel Xeon).", "melt and quench of the insulator on the channel with PET-MAD, 10 runs (278 atoms): 558 to 1,229 s each on 16 vCPUs (AMD EPYC, Intel Xeon).", "r²SCAN relaxation of the stack in the DFT code, 10 runs (374 atoms): 232 to 810 s each on 16 vCPUs (Intel Xeon)."]}